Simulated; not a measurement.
{"formula": "HfZrNb14", "space_group": "Cmmm", "property": "relaxed structure and formation energy", "method": {"name": "r²SCAN", "program": "dft", "known_error": "On alloys and other crystals with few anions or none in our tests, it missed measured formation enthalpies by 0.05 eV per atom and volumes by 1.5% on average. Its competing phases and elements may have used any of our builds. Put on one zero, their energies agreed within 0.13 meV per atom in nine of ten, but about one magnetic run in fifty ended in another state."}, "notes": ["A learned potential took the relaxation's first steps, and DFT finished it. No distortion of lower symmetry was looked for, except any that an order of spins or orbitals brings, so the crystal may be unstable against one.", "The values with spin–orbit coupling rest on a further run, with no atom moved. All the others leave it out.", "The hull is built from a list of measured and predicted phases of these elements, in the same method. Most of those were relaxed by a learned potential and then loosely by DFT, which in a few left the potential's cell as it was.", "In our tests the cohesive energies of 22 transition metals missed by 0.4 eV per atom on average, and a compound carries its elements' errors in proportion.", "The states at the Fermi level are averaged over about 0.1 eV.", "A label such as Nb1 counts that element's sites, in the structure's order.", "The formation energy is relative to hcp Hf, ω-Zr (lower in r²SCAN than its usual form) and bcc Nb.", "Our list of phases has no other structure of this formula, so none was compared."], "structure": {"cell": {"a": 6.664, "b": 9.621, "c": 9.252}, "sites": [["Hf", "2a", 0, 0, 0], ["Zr", "2b", 0.5, 0, 0], ["Nb", "2c", 0.5, 0, 0.5], ["Nb", "2d", 0, 0, 0.5], ["Nb", "4e", 0.25, 0.25, 0], ["Nb", "4f", 0.25, 0.25, 0.5], ["Nb", "8n", 0, 0.2488, 0.2489], ["Nb", "8o", 0.2502, 0, 0.2652]], "relaxed_in": "r²SCAN", "before_relaxation": {"source": "a calculated one from the Alexandria database", "space_group": "Cmmm", "cell": {"a": 6.647, "b": 9.679, "c": 9.317}, "sites": [["Hf", "2a", 0, 0, 0], ["Zr", "2b", 0.5, 0, 0], ["Nb", "2c", 0.5, 0, 0.5], ["Nb", "2d", 0, 0, 0.5], ["Nb", "4e", 0.25, 0.25, 0], ["Nb", "4f", 0.25, 0.25, 0.5], ["Nb", "8n", 0, 0.2488, 0.2495], ["Nb", "8o", 0.2501, 0, 0.2641]]}}, "values": {"formation_energy_eV_per_atom": 0.038, "energy_above_hull_meV_per_atom": 41, "cohesive_energy_eV_per_atom": 6.34, "band_gap_eV": 0.0, "states_at_fermi_level_per_eV_per_atom": 1.41, "unenhanced_sommerfeld_coefficient_mJ_per_K2_per_mol_of_atoms": 3.32, "density_g_per_cm3": 8.79, "volume_Å3_per_atom": 18.54, "magnetic_order": "none", "formation_energy_with_spin_orbit_eV_per_atom": 0.038, "band_gap_with_spin_orbit_eV": 0.0, "states_at_fermi_level_with_spin_orbit_per_eV_per_atom": 1.41, "dimensions_of_bonding": 3, "is_polar": false, "nearest_neighbours_Å": {"Nb–Nb": 2.74, "Hf–Nb": 2.93, "Zr–Nb": 2.93}, "neighbours": {"Hf": "12 Nb (4 at 2.93, 4 at 2.97 and 4 at 3.32 Å) and 2 Zr at 3.33 Å", "Zr": "12 Nb (4 at 2.93, 4 at 2.96 and 4 at 3.34 Å) and 2 Hf at 3.33 Å", "Nb1 and Nb2": "14 Nb (8 at 2.74 to 2.93 and 6 at 3.33 to 3.35 Å)", "Nb3": "10 Nb (4 at 2.84, 2 at 3.33 and 4 at 3.44 Å), 2 Hf at 2.93 Å and 2 Zr at 2.93 Å", "Nb4": "14 Nb at 2.86 to 3.33 Å", "Nb5": "12 Nb (8 at 2.84 to 2.94 and 4 at 3.33 to 3.35 Å), 1 Hf at 3.32 Å and 1 Zr at 3.34 Å", "Nb6": "12 Nb at 2.74 to 3.44 Å, 1 Zr at 2.96 Å and 1 Hf at 2.97 Å"}, "lowest_mixture_of_other_formulas": [{"formula": "Nb", "share_of_atoms": 0.875}, {"formula": "HfZr2", "space_group": "P6/mmm", "share_of_atoms": 0.094, "formation_energy_eV_per_atom": -0.03, "structure_is_from": "OQMD"}, {"formula": "Hf", "share_of_atoms": 0.031}], "energy_above_that_mixture_meV_per_atom": 41}, "notes_on_the_results": {"notes": ["No lower state came from starting with parallel or opposed spins."]}, "run_times": {"relaxation_and_ground_state": ["The learned potential PET-MAD, first guess at the structure, which DFT may not use (16 atoms): 11 s on 4 vCPUs (AMD EPYC).", "r²SCAN single point, 2 runs (16 atoms): 23 s (108 k-points, light settings) and 39 s (32 k-points, spin-polarised) on 4 vCPUs (Intel Xeon).", "r²SCAN single point, 12 runs (16 atoms): from 7 s (108 k-points, spin-polarised, light settings) to 38 s (768 k-points) on 16 vCPUs, summing to 2.8 min.", "r²SCAN relaxation, 2 runs (16 atoms): 14 s (144 k-points, 6 steps) and 34 s (768 k-points, 5 steps) on 16 vCPUs (AMD EPYC).", "r²SCAN single point with band energies (16 atoms, 144 k-points, bands at 178 k-points): 25 s on 16 vCPUs (Intel Xeon).", "r²SCAN single point with density of states (16 atoms, 90 k-points, 720-point k-mesh for the density of states): 40 s on 16 vCPUs (Intel Xeon).", "r²SCAN+SOC single point with density of states (16 atoms, 90 k-points, 720-point k-mesh for the density of states): 98 s on 16 vCPUs (Intel Xeon).", "Together these used 1.8 vCPU-hours."]}}